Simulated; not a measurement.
{"formula": "Sr2Cu6Ge2P3", "space_group": "I4/mmm", "property": "orbital make-up of the electronic states", "method": {"name": "r²SCAN, with Löwdin's projections of the states", "program": "our DFT code", "known_error": "In our tests on 61 crystals, our DFT code and VASP agreed within 0.05 eV on a centre and 1 point on a share nine times in ten, but another choice of orbitals often changes a share by 10 to 60% of itself, and typically moves a centre by 0.1 eV, or by 0.3 for an early metal's d and 0.7 for a metal's p."}, "notes": ["Our DFT code projects the states on free atoms' orbitals, made orthogonal by Löwdin's method, and our own script averages over energy, so counts and shares are approximate.", "A shell's centre is the mean energy of the middle 80% of its filled states, over all its element's atoms, and its marks are the means around their 10% and 90% points. Its count includes its share of the bonds, so a formally empty shell has one too.", "Energies are from the Fermi level, and states are counted down to −12 eV, or −17 for Ge 4s, Ge 4p and P 3p. A shell may have gaps between its marks, so its centre is a mean and needn't be a level. Weight in a distant band can pull a mark far out, and the centre too.", "Densities of states are of both spins, and are converged to about 5%, except beside narrow peaks and in dips. Those at the Fermi level are averaged over about 0.1 eV, so beside a steep edge they take in its tail.", "The rest of the states lies in shells that aren't named, such as most elements' outer s, or in no orbital, as between the atoms. Most metals' empty p shells aren't projected on, so their neighbours' counts and shares take in part of that weight.", "The empty d shell of Sr is projected on for the shares, and not for the counts.", "The d shell of Sr is wide enough to take in part of the neighbours' states, so its weight at the Fermi level can be too high."], "values": {"filled_shells": {"Cu 3d": {"electrons_per_atom": 9.7, "centre_eV": -3.38, "lower_mark_eV": -4.6, "upper_mark_eV": -2.1}, "Ge 4s": {"electrons_per_atom": 1.6, "centre_eV": -8.95, "lower_mark_eV": -11.5, "upper_mark_eV": -3.1}, "Ge 4p": {"electrons_per_atom": 3.4, "centre_eV": -3.27, "lower_mark_eV": -6.5, "upper_mark_eV": -0.7}, "P 3p": {"electrons_per_atom": 4.3, "centre_eV": -4.07, "lower_mark_eV": -6.5, "upper_mark_eV": -1.1}}, "states_at_the_fermi_level_per_eV_per_atom": 0.24, "mean_states_per_eV_per_atom_in_ranges_from_the_fermi_level": {"−1.5 to 0 eV": 0.36, "−0.3 to 0 eV": 0.24, "0 to 0.3 eV": 0.24, "0 to 1.5 eV": 0.19}, "shares_at_the_fermi_level_percent": {"Ge 4p": 30, "Cu 3d": 23, "P 3p": 22, "Sr 4d": 12, "Ge 4s": 2, "the rest": 11}, "states_at_the_fermi_level_per_eV_per_atom_of_its_element": {"Sr 4d": 0.19, "Cu 3d": 0.12, "Ge 4s": 0.034, "Ge 4p": 0.46, "P 3p": 0.23}}, "structure": {"cell": {"a": 4.123, "c": 25.247}, "sites": [["Sr", "4e", 0, 0, 0.1519], ["Cu", "4d", 0, 0.5, 0.25], ["Cu", "8g", 0, 0.5, 0.05], ["Ge", "4e", 0, 0, 0.3983], ["P", "2a", 0, 0, 0], ["P", "4e", 0, 0, 0.3012]], "relaxed_in": "r²SCAN", "starting_structure": "a calculated one, made by putting other elements into a structure from the Materials Project or the Crystallography Open Database and relaxing it with the learned potential PET-OMat"}, "ground_state": {"method": "r²SCAN", "program": "our DFT code", "energy_above_hull_meV_per_atom": 41, "magnetic_order": "none"}, "notes_on_the_results": {"notes": ["Within 1.5 eV of the Fermi level the density of states, per eV and atom and averaged over about 0.1 eV, is highest (0.62) at the lower end of that range. Within 1.5 eV of the Fermi level it is lowest (0.13) at +0.85 eV."]}, "run_times": {"this_property": ["Our DFT code, r²SCAN single point with density of states, 2 runs (13 atoms, 9×9×9 k-mesh, 16×16×16 k-mesh for the density of states): 52 to 54 s each on 16 vCPUs (AMD EPYC).", "Of these, the runs added for the analysis of the shells (methods run: r²SCAN) used 14 vCPU-minutes.", "Of these, the runs added for the analysis of the Fermi level (methods run: r²SCAN) used 14 vCPU-minutes.", "A calculation may also rest on runs that weren't added for it."]}}